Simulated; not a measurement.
{"formula": "CsRb3I4", "space_group": "Pm-3m", "property": "refractive index and optical absorption", "method": {"name": "r²SCAN+rVV10 by independent particles, moved to HSE06's gap, without excitons, local fields, phonons or spin–orbit coupling", "program": "dft", "known_error": "In our tests on 54 crystals with direct gaps over 1.2 eV, it missed the refractive index measured below the gap by 3% on average, while Abbe numbers were about a quarter too high, and absorption near the edge was often only half the measured."}, "notes": ["The onsets rest on HSE06's gap, which is too narrow in such halides, and leave out excitons, which lower a real edge and so take back part of that error. In our tests on five, that gap lay from 1.5 eV under the measured edge of absorption to 0.3 above it.", "The remaining notes are on the crystal's structure and ground state.", "The gap of a halide in r²SCAN+rVV10 is typically 25 to 35% too narrow, by our tests.", "With spin–orbit coupling a gap in r²SCAN+rVV10 is usually too narrow, so it needn't be nearer the real one than the gap without."], "caution": "Some of these results are doubtful; see the notes after them.", "values": {"refractive_index_at_long_wavelengths": 1.7, "electronic_permittivity": 2.88, "refractive_index_at_589_nm": 1.73, "abbe_number": 27, "onset_of_direct_absorption_at_1_per_μm_eV": 4.89, "onset_above_band_gap_eV": 0.02, "onset_of_direct_absorption_at_10_per_μm_eV": 5.62, "direct_absorption_at_589_nm_per_μm": 0, "efficiency_of_an_ideal_solar_cell_0.5_μm_thick_by_direct_absorption_percent": 0.0}, "structure": {"cell": {"a": 7.413}, "sites": [["Cs", "1a", 0, 0, 0], ["Rb", "3c", 0, 0.5, 0.5], ["I", "1b", 0.5, 0.5, 0.5], ["I", "3d", 0.5, 0, 0]], "relaxed_in": "r²SCAN+rVV10", "starting_structure": "a calculated one from the Alexandria database"}, "ground_state": {"method": "r²SCAN+rVV10", "program": "dft", "energy_above_hull_meV_per_atom": 18, "magnetic_order": "none"}, "notes_on_the_results": {"notes": ["Every transition is moved up by 0.51 eV, which makes the least direct gap 4.86 eV, as in HSE06. That is also its band gap.", "The transition across r²SCAN+rVV10's least direct gap, at Γ, is allowed: its Kane energy 2|p|²/m is 5.47 eV, as a mean over polarisations. That is summed over the 3 transitions within about 0.03 eV of the lowest.", "Up to 12 eV, the mean ε₂, smoothed by 0.1 eV, has peaks of 5.0 at 7.0 eV, 4.9 at 8.8 eV and 1.3 at 11.6 eV.", "Spin–orbit coupling, which is left out, narrows the least direct gap by 0.33 eV, and may move the onsets by as much."]}, "run_times": {"this_property": ["HSE06 single point with band energies (8 atoms, 3×3×3 k-mesh, bands at 3 k-points): 17 s on 16 vCPUs (Intel Xeon).", "r²SCAN+rVV10 single point with independent-particle optics (8 atoms, 54 k-points, 118 bands, k·p interpolation between the k-points): 22 s on 4 vCPUs (Intel Xeon).", "r²SCAN+rVV10 single point with independent-particle optics (8 atoms, 54 k-points, 1 k-point for the optics, 29 empty bands): 15 s on 4 vCPUs (Intel Xeon).", "Together these used 7.0 vCPU-minutes."]}}